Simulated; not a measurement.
{"formula": "MgFe2O4", "space_group": "Imma", "property": "the gap and the moments in a hybrid functional", "method": {"name": "a hybrid functional, starting from the crystal as relaxed in r²SCAN+U (U = 2.5 eV on Fe)", "program": "dft", "settings": {"hybrid": "B3LYP"}, "run_in": "B3LYP", "as_run": ["The DFT code calculated the crystal as relaxed in r²SCAN+U, with no atom moved and in its magnetic order, in B3LYP, which has 20% exact exchange at every range, with parameters fitted to molecules."], "in_general": "Bands and any moments are made self-consistent in the hybrid from the ground state's magnetic order, with atoms held and without spin–orbit coupling. The less a crystal screens, the more exact exchange it needs. In our tests against 125 nonmagnetic solids' measured gaps, HSE06 was mostly nearer where PBE0 gave under 5 eV, which averaged 0.5 too wide. PBE0 was nearer above. Beyond 6.5 eV both fell short. The DFT code gives the levels and the moments, and our own scripts find the band edges among them.", "caveats": ["The real crystal is a cubic spinel that is mostly inverse, with Mg and Fe mixed on the octahedral sites. This is an ordered model of the wholly inverse one, in Imma, whose a and b axes lie at 45° to the cube's."]}, "notes": ["The DFT code calculated the crystal as relaxed in r²SCAN+U, with no atom moved and in its magnetic order, in B3LYP, which has 20% exact exchange at every range, with parameters fitted to molecules."], "structure": {"cell": {"a": 5.928, "b": 5.93, "c": 8.367}, "sites": [["Mg", "4a", 0, 0, 0], ["Fe", "4c", 0.25, 0.25, 0.25], ["Fe", "4e", 0, 0.25, 0.6194], ["O", "8h", 0, 0.0133, 0.2483], ["O", "8i", 0.2406, 0.25, 0.0117]], "relaxed_in": "r²SCAN+U (U = 2.5 eV on Fe)", "starting_structure": "a guess, made by putting its elements into the structure of NiFe2O4 from the Materials Project"}, "values": {"band_gap_by_B3LYP_in_eV": 2.62}, "notes_on_the_results": {"notes": ["Band gap (B3LYP): 2.62 eV, from the top of the valence bands at Γ in the spin of the positive moments to the bottom of the conduction bands at Γ in the other. The least direct gap within one spin is 3.06 eV, at Γ. r²SCAN+U's own gap is 1.83 eV, and its least direct gap within one spin is 2.28 eV.", "Moments in B3LYP: Fe1 3.91 (3.94 before), Fe2 3.74 (3.78 before) μB, with a net moment of 0.00 μB per formula unit."]}, "run_times": {"this_calculation": ["B3LYP single point with band energies (14 atoms, 48 k-points, bands at 1 k-point, spin-polarised): 24 s on 16 vCPUs (AMD EPYC)."]}}